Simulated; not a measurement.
{"formula": "Ca2IrPdAl4", "space_group": "Amm2", "property": "optical response and colour of a metal", "method": {"name": "r²SCAN", "program": "dft", "known_error": "In our tests on 21 metals, its reflectance near 633 nm missed the measured one by 4 percentage points in the median, but by 19 to 28 in copper, TiN and AuAl₂, and in an earlier test by 38 in VN."}, "notes": ["The spectrum is that of independent particles, without local fields or spin–orbit coupling. The free electrons' damping isn't calculated, but taken as 0.1 eV. The transitions between bands are smeared by 0.1 eV, and their lifetimes, which would smooth peaks and dips, are left out.", "A reflectance is a flat surface's at normal incidence, and the colour is that of its mirror reflection in daylight. They and ε are means over polarisations. The film is free-standing and has that mean ε, and the sunlight is AM1.5G. The sphere is far smaller than the wavelength, and a value for a range is a mean over photon energy. The dip is the lowest clear local minimum from 390 to 750 nm, and its place is only rough.", "The lowest plasmon is taken as the first energy at which ε₁ rises through zero with an ε₂ under 2, or under 5 if that zero is sharp. The strongest peak of energy loss can lie far higher. Over 8 eV ε₁ often grazes zero, so the plasmon can be many eV wide, and another zero could have counted. Its energy hasn't been tested against measurement."], "values": {"unscreened_plasma_energy_of_free_electrons_eV": 4.41, "least_unscreened_plasma_energy_over_polarisations_eV": 3.16, "polarisation_of_plasmon_and_onset": "along b", "lowest_plasmon_eV": 14.29, "interband_onset_eV": null, "reflectance_percent": {"450 nm": 41, "550 nm": 48, "633 nm": 61, "650 nm": 63}, "permittivity_at_633_nm": {"ε1": -6.2, "ε2": 8.9}, "dip_in_reflectance": {"wavelength_nm": 480, "reflectance_percent": 41}, "interband_ε2": {"0.5 eV": 65, "0.75 eV": 39, "1 eV": 25, "1.25 eV": 23, "1.5 eV": 19, "2 eV": 8.4, "3 eV": 9.7, "5 eV": 5.2}, "plasmonic_quality_−ε1/ε2_at_633_nm": 0.69, "colour_CIELAB": {"L*": 76, "a*": 7, "b*": 10, "C*": 12}, "sunlight_absorbed_by_an_opaque_piece_percent": 39, "daylight_through_a_10_nm_film_percent": 43, "width_of_hyperbolic_range_eV": 0.0, "absorption_of_a_small_sphere_in_water_um2_per_um3": {"400 to 700 nm": 25, "700 to 1350 nm": 5.7}, "mean_interband_ε2_from_800_to_2500_nm": 31}, "structure": {"cell": {"a": 7.254, "b": 4.195, "c": 10.536}, "sites": [["Ca", "2a", 0, 0, 0], ["Ca", "2b", 0.5, 0, 0.1119], ["Ir", "2a", 0, 0, 0.2732], ["Pd", "2b", 0.5, 0, 0.8385], ["Al", "4c", 0.1874, 0, 0.7251], ["Al", "4c", 0.3047, 0, 0.3872]], "relaxed_in": "r²SCAN", "starting_structure": "a calculated one from the Open Quantum Materials Database"}, "ground_state": {"method": "r²SCAN", "program": "dft", "energy_above_hull_meV_per_atom": 28, "magnetic_order": "none"}, "notes_on_the_results": {"notes": ["The free electrons' plasma energy is 4.41 eV (4.7 along a, 5.1 along b and 3.2 along c). The plasmon is given for light polarised along b, where the crystal conducts best. That polarisation's ε₁ first rises through zero at 4.56 eV, but with an ε₂ of 4.6 that is too damped to count as a plasmon. With such a loss a zero counts only if its width is under a fifth of its energy, and this one's width is 1.54 eV. The lowest zero that is sharp, or has little loss, is the plasmon at 14.29 eV.", "For light polarised along b, the ε₂ of the transitions between bands is already over 1 at 0.3 eV, the lowest energy that is looked at, so no onset is given. A clear window, in which it stays under 1 just above the plasmon, is looked for only where the plasmon lies under 5 eV.", "At 633 nm, by axis, ε is −8.7 + 8.5i along a, −11 + 6.9i along b and 0.90 + 11i along c. Depending on the polarisation, it reflects 67% along a, 74% along b and 43% along c, a contrast of 32 points by the unrounded values.", "The absorption of a small sphere of it in water has no strong, clear peak between 0.5 and 5 eV, but rises to 79 μm² per μm³ by 5 eV. The sphere's plasmon needs ε₁ near −3.5 and a small ε₂.", "From 4.56 eV to 6.91 eV, ε₁ is negative for one polarisation and positive for another, and that is the widest of several such stretches. But to count as hyperbolic it has to be larger in size than ε₂ in both, and no such range is 0.05 eV wide. Within that stretch it comes nearest at 5.88 eV, where ε is −0.89 + 3.8i along a, −0.94 + 5.5i along b and 0.98 + 4.4i along c."]}, "run_times": {"this_property": ["r²SCAN single point with independent-particle optics (8 atoms, 384 k-points, 103 bands, k·p interpolation between the k-points): 1.8 min on 4 vCPUs (AMD EPYC)."]}}